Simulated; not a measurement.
{"formula": "RbK2(CO3)2", "space_group": "R-3m", "property": "plasma frequency and Fermi velocity", "method": {"name": "r²SCAN", "program": "The DFT code and BoltzTraP2 26.3.1", "known_error": "In our tests on 28 metals, its plasma frequencies missed the measured ones by 13% in the median and were mostly too high, most of all in the magnets Fe and FeSn, at 1.7 and 2.6 times the measured."}, "notes": ["BoltzTraP2 interpolated the bands from 846 irreducible k-points. The sums over the Fermi surface are at 300 K, without spin–orbit coupling. The plasma frequency is Drude's, unscreened. All electrons are taken to have one mean free path λ, which isn't calculated. Correlations that make electrons heavier are left out.", "These are the figures of the magnetic order that is given, and can change much with that order.", "The remaining notes are on the crystal's structure and ground state.", "r²SCAN can give a metal moments that are too large, or that the real one lacks, and can choose the wrong order."], "caution": "Some of these results are doubtful; see the notes after them.", "values": {"plasma_frequency_eV": 0.79, "rms_fermi_velocity_1e5_m_per_s": 0.84, "resistivity_times_mean_free_path_1e-16_ohm_m2": 71.7, "lowest_plasma_frequency_eV": 0.11, "highest_plasma_frequency_eV": 0.96, "resistivity_times_mean_free_path_along_best_axis_1e-16_ohm_m2": 48.4, "resistivity_times_mean_free_path_along_worst_axis_1e-16_ohm_m2": null, "spin_polarisation_of_current_percent": -100}, "structure": {"cell": {"a": 5.519, "c": 21.688}, "sites": [["Rb", "3a", 0, 0, 0], ["K", "6c", 0, 0, 0.1955], ["C", "6c", 0, 0, 0.4313], ["O", "18h", 0.1339, 0.8661, 0.5687]], "relaxed_in": "r²SCAN", "starting_structure": "a calculated one from the Alexandria database"}, "ground_state": {"method": "r²SCAN", "program": "dft", "energy_above_hull_meV_per_atom": 29, "magnetic_order": "ferromagnetic", "kind_of_order_is_decided_in_this_method": false}, "notes_on_the_results": {"notes": ["The plasma frequency is 0.96 eV in the ab plane and 0.11 along c, with a root mean square of 0.79.", "The resistivity times λ is 48.4 × 10⁻¹⁶ Ω m² in the ab plane and 2200 along c, with a harmonic mean of 71.7. A product of over 999 isn't given as a value, since it is only rough, and the k-mesh's noise can make it far too low.", "The mean plasma frequency is 0.00 eV for the majority spin and 0.79 eV for the minority spin, which add in squares. In these sums the two spins have 0.00 and 0.59 states per eV and atom. With one relaxation time, the current's spin polarisation is 100%, in favour of the minority spin.", "A plasma frequency under 0.2 eV may be mostly the k-mesh's noise.", "The remaining notes are on the crystal's structure and ground state.", "The crystal's relaxation began in space group C2/m with 11 atoms in the primitive cell, and ended within 0.03 Å of the higher symmetry of space group R-3m.", "The magnetic order is undecided, since a rougher run with opposed spins, which are slight within the atomic spheres, ended near or below parallel spins and wasn't followed up.", "The ground state's Fermi level lies about 0.2 eV above a gap of about 0.4 eV, with 1 electron between them for every 11 atoms, and about 0.3 eV below a gap of about 4.0 eV, with 1 hole between them for every 11 atoms. The crystal's carriers and moments are those of holes in its anions' p bands. A functional without exact exchange spreads such holes too far, and so can a hybrid on the same symmetric structure. A real crystal would probably trap them, on single anions or in bonds between two, and not be a magnetic metal."]}, "run_times": {"this_property": ["r²SCAN single point with band energies, 5 runs (11 atoms, 486 k-points, spin-polarised): from 27 s (bands at 320 k-points) to 58 s (bands at 846 k-points) on 16 vCPUs, summing to 3.3 min.", "BoltzTraP2, band interpolation and Boltzmann transport, 3 runs (11 atoms, 2 bands): from 3 s (115 irreducible k-points) to 5 s (846 irreducible k-points) on 4 vCPUs (AMD EPYC), summing to 11 s.", "Together these used 54 vCPU-minutes."]}}